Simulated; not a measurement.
{"formula": "CuAg6", "space_group": "C2/m", "property": "relaxed structure and formation energy", "method": {"name": "r²SCAN", "program": "dft", "known_error": "On alloys and other crystals with few anions or none in our tests, it missed measured formation enthalpies by 0.05 eV per atom and volumes by 1.5% on average. Its competing phases and elements may have used any of our builds. Put on one zero, their energies agreed within 0.13 meV per atom in nine of ten, but about one magnetic run in fifty ended in another state."}, "notes": ["A learned potential took the relaxation's first steps, and DFT finished it. No distortion of lower symmetry was looked for, except any that an order of spins or orbitals brings, so the crystal may be unstable against one.", "The hull is built from a list of measured and predicted phases of these elements, in the same method. Most of those were relaxed by a learned potential and then loosely by DFT, which in a few left the potential's cell as it was.", "In our tests the cohesive energies of 22 transition metals missed by 0.4 eV per atom on average, and a compound carries its elements' errors in proportion.", "The states at the Fermi level are averaged over about 0.1 eV.", "A label such as Ag1 counts that element's sites, in the structure's order.", "The formation energy is relative to fcc Cu and fcc Ag."], "structure": {"cell": {"a": 9.566, "b": 2.872, "c": 8.42, "beta": 93.98}, "sites": [["Cu", "2a", 0, 0, 0], ["Ag", "4i", 0.1396, 0, 0.5698], ["Ag", "4i", 0.299, 0, 0.1356], ["Ag", "4i", 0.4226, 0, 0.7297]], "relaxed_in": "r²SCAN", "before_relaxation": {"source": "a calculated one from the Open Quantum Materials Database", "space_group": "C2/m", "cell": {"a": 9.597, "b": 2.904, "c": 8.582, "beta": 95.2}, "sites": [["Cu", "2a", 0, 0, 0], ["Ag", "4i", 0.1408, 0, 0.5697], ["Ag", "4i", 0.294, 0, 0.1372], ["Ag", "4i", 0.426, 0, 0.7283]]}}, "values": {"formation_energy_eV_per_atom": 0.049, "energy_above_hull_meV_per_atom": 49, "cohesive_energy_eV_per_atom": 2.97, "band_gap_eV": 0.0, "states_at_fermi_level_per_eV_per_atom": 0.27, "unenhanced_sommerfeld_coefficient_mJ_per_K2_per_mol_of_atoms": 0.63, "density_g_per_cm3": 10.23, "volume_Å3_per_atom": 16.49, "magnetic_order": "none", "dimensions_of_bonding": 3, "is_polar": false, "nearest_neighbours_Å": {"Cu–Ag": 2.71, "Ag–Ag": 2.8}, "neighbours": {"Cu": "10 Ag (4 at 2.71, 4 at 2.75 and 2 at 3.01 Å) and 2 Cu at 2.87 Å [cuboctahedron]", "Ag1": "12 Ag at 2.84 to 2.94 Å [cuboctahedron]", "Ag2": "3 Cu (2 at 2.71 and 1 at 3.01 Å) and 9 Ag at 2.80 to 2.89 Å [cuboctahedron]", "Ag3": "2 Cu at 2.75 Å and 10 Ag at 2.82 to 2.94 Å [cuboctahedron]"}, "lowest_mixture_of_other_formulas": [{"formula": "Ag", "share_of_atoms": 0.857}, {"formula": "Cu", "share_of_atoms": 0.143}], "energy_above_that_mixture_meV_per_atom": 49}, "notes_on_the_results": {"notes": ["Another structure of this formula, one from OQMD in space group I4/mmm, lies 10 meV per atom below the crystal. That structure has a formation energy of 0.039 eV per atom and 16.5 Å³ per atom, and is listed with 7 atoms in its primitive cell. On its own mesh of k-points, that structure's gap is zero in r²SCAN.", "No lower state came from starting with parallel spins."]}, "run_times": {"relaxation_and_ground_state": ["The learned potential PET-MAD, first guess at the structure, which DFT may not use (7 atoms): 8 s on 4 vCPUs (AMD EPYC).", "r²SCAN single point, 5 runs (7 atoms): from 11 s (80 k-points, spin-polarised) to 46 s (768 k-points) on 4 vCPUs (Intel Xeon), summing to 2.0 min.", "r²SCAN relaxation, 2 runs (7 atoms): 6 s (324 k-points, 5 steps) and 13 s (768 k-points, 4 steps) on 16 vCPUs (Intel Xeon).", "r²SCAN single point with band energies (7 atoms, 400 k-points, bands at 497 k-points): 17 s on 16 vCPUs (Intel Xeon).", "Together these used 18 vCPU-minutes."]}}